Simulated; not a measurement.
{"material": "amorphous In₇₇Ge₁₅Al₈ oxide", "family": "amorphous oxide semiconductors", "design": {"base": "In", "second": "Al", "second_percent": 8, "third": "Ge", "third_percent": 15, "fourth": null, "fourth_percent": 0}, "nominal_atomic_percent": {"Al": 3.11, "Ge": 5.83, "In": 29.9, "O": 61.17}, "method": "One cell of this glass, which learned potentials quenched from the melt and DFT then relaxed. One cell's values scatter about the glass's. Springs kept the hot anions from pairing. So fast a quench leaves more disorder than a real glass has, and the composition may really crystallise or unmix. VASP then calculated the cells in r²SCAN+rVV10 at one k-point, without spin. A cell counts as relaxed if no force is over 0.15 eV/Å. A learned potential proposes how the ions follow a strain or a field, and directions in which it slides are pinned. That can leave one cell's modulus a fifth too high. The moduli are Voigt's averages, an upper bound. Neighbours are counted within 1.32 times the cation's usual distance to its three nearest anions, and their means are over the cations. The mean bond length averages each kind of bond's median. The formation energy is from the elements' crystals and molecules, whose runs had their own cutoff and k-meshes, with no correction. The electrons' responses are plain r²SCAN's. ε∞ is from our DFT code, by perturbation theory on a 3×3×3 mesh, with the cells as VASP had relaxed them. The ions' part of κ is VASP's, with Born charges from a finite field at one k-point. The spectrum is VASP's, of independent electrons on a 3×3×3 mesh, with the empty bands raised by HSE06's shift. Tauc's line is fitted where α is 30,000 to 200,000 per cm, and no gap is given where it ends well below the cells' lowest transitions. The index is at 633 nm, from our DFT code's ε∞, with that spectrum's dispersion.", "check_against_measurements": {"summary": "Against measurements on dense films and bulk glasses of oxides and oxynitrides, this method's mean error, and its root-mean-square error in a change, were: density 1% low and 5% (45 cases); Young's modulus 18% low and 21% (29 cases); index 1% high and 3% (34 cases); dielectric constant κ 3% low and 37% (76 cases); Tauc gap 13% low and 23% (31 cases, and 1 with no value). Over amorphous materials of all sorts, they were 1% high and 2% for 50 bond lengths, and 1% high and 13% for 53 coordination numbers. No formation energy or thermal conductivity was compared. Those cases had ε∞ from VASP's finite field at one k-point, so the index and κ with our DFT code's ε∞ haven't been compared with measurements.", "properties": {"density": {"bar": "met", "least_change_taken_as_resolved": "12%"}, "Young's modulus": {"bar": "missed, with an error in a change of 21% (23% among films), against a bar of 11% and 64% for predicting no change", "least_change_taken_as_resolved": "26%"}, "refractive index": {"bar": "missed, with an error in a change of 4.1% among films, against a bar of 3.5% and 19% for predicting no change", "least_change_taken_as_resolved": "7%"}, "dielectric constant κ": {"bar": "missed, with an error in a change of 37% (45% among films), against a bar of 15% and 90% for predicting no change", "least_change_taken_as_resolved": "57%"}, "mean bond length": {"bar": "missed, with an error in a change of 2.7% among films, against a bar of 2% and 22% for predicting no change", "least_change_taken_as_resolved": "4%"}, "mean coordination number": {"bar": "missed, with an error in a change of 13% (15% among films), against a bar of 10% and 69% for predicting no change", "least_change_taken_as_resolved": "17%"}}}, "atoms_in_the_cell": {"Al": 3, "Ge": 6, "In": 29, "O": 60}, "density_g_per_cm3": 6.171, "youngs_modulus_gpa": 101.916, "mean_coordination": 5.237, "mean_bond_length_angstrom": 2.081, "formation_energy_ev_per_atom": -1.897, "static_dielectric_constant": 13.714, "refractive_index": 2.064, "bulk_modulus_gpa": 100.469, "shear_modulus_gpa": 38.287, "electronic_dielectric_constant": 4.056, "hse06_gap_between_levels_at_gamma_ev": 2.404, "failures": [], "structure_from_the_learned_potential": {"cubic_cell_side_angstrom": 10.923, "positions_angstrom": {"Al": [[4.734, 10.693, 9.729], [3.664, 1.761, 6.439], [7.32, 1.593, 9.528]], "Ge": [[8.675, 8.796, 0.58], [7.105, 4.267, 4.732], [3.78, 6.405, 8.626], [9.924, 0.089, 8.591], [7.263, 4.031, 0.319], [7.891, 9.562, 4.665]], "In": [[1.948, 3.843, 7.224], [5.642, 9.746, 2.114], [0.111, 8.865, 2.977], [1.303, 7.057, 0.241], [1.67, 3.711, 1.787], [5.842, 3.87, 7.943], [0.493, 5.918, 5.132], [10.228, 0.999, 1.052], [1.744, 1.891, 9.745], [7.256, 1.732, 2.572], [9.817, 5.607, 2.335], [6.043, 7.574, 10.54], [2.351, 9.839, 0.825], [2.384, 0.451, 3.774], [7.195, 9.468, 8.105], [7.055, 1.535, 6.055], [3.136, 7.751, 3.812], [6.509, 6.679, 2.825], [10.364, 2.658, 4.363], [3.589, 9.456, 6.714], [9.249, 6.812, 8.097], [4.401, 4.775, 0.463], [0.954, 8.233, 8.254], [0.195, 10.36, 5.923], [3.704, 4.333, 4.052], [10.365, 4.578, 10.19], [9.569, 3.266, 7.434], [4.192, 1.641, 1.17], [6.094, 6.943, 6.063]], "O": [[2.847, 7.492, 7.682], [6.115, 5.936, 0.863], [9.266, 1.983, 2.678], [10.891, 6.669, 9.481], [8.017, 5.189, 3.517], [5.056, 9.354, 10.876], [10.436, 6.992, 3.701], [7.269, 7.934, 4.475], [6.196, 3.438, 1.602], [7.495, 10.442, 6.203], [0.157, 4.039, 6.094], [7.249, 8.295, 1.519], [5.985, 0.727, 1.383], [1.679, 9.31, 4.449], [5.284, 2.217, 6.843], [8.772, 10.485, 0.869], [3.027, 3.155, 5.551], [1.69, 8.781, 10.147], [3.191, 0.403, 10.458], [5.481, 6.854, 8.596], [3.153, 3.121, 0.086], [2.525, 5.994, 4.769], [1.676, 9.967, 7.307], [10.849, 7.063, 6.754], [3.275, 6.247, 10.313], [10.058, 7.918, 1.197], [4.83, 7.912, 2.643], [8.166, 2.536, 10.747], [2.658, 1.946, 7.872], [6.365, 2.677, 4.31], [8.015, 8.244, 9.888], [0.694, 1.116, 4.784], [3.001, 2.363, 2.848], [6.878, 4.958, 6.41], [7.017, 10.642, 3.596], [0.444, 2.638, 0.47], [5.103, 9.906, 8.168], [7.666, 7.732, 7.172], [3.272, 5.08, 2.178], [0.532, 3.466, 8.771], [8.923, 4.835, 8.639], [3.653, 10.637, 2.271], [0.781, 10.717, 2.011], [8.564, 3.075, 5.459], [0.522, 5.309, 0.914], [4.532, 8.13, 5.482], [8.704, 5.026, 0.626], [0.25, 4.257, 3.352], [10.106, 1.148, 7.198], [5.667, 1.219, 9.696], [9.64, 9.729, 4.491], [7.606, 2.456, 7.972], [1.931, 8.05, 2.001], [0.052, 0.497, 9.902], [5.571, 5.359, 4.306], [8.207, 0.106, 9.101], [3.67, 0.301, 5.501], [6.032, 4.218, 9.941], [3.792, 4.786, 7.888], [10.004, 9.417, 7.867]]}}, "structure_relaxed_by_dft": {"cubic_cell_side_angstrom": 10.895, "positions_angstrom": {"Al": [[4.699, 10.669, 9.681], [3.654, 1.747, 6.424], [7.292, 1.589, 9.522]], "Ge": [[8.657, 8.774, 0.574], [7.095, 4.244, 4.717], [3.768, 6.39, 8.589], [9.886, 0.088, 8.574], [7.226, 4.048, 0.334], [7.875, 9.529, 4.656]], "In": [[1.938, 3.83, 7.202], [5.628, 9.719, 2.105], [0.121, 8.854, 2.973], [1.31, 7.039, 0.236], [1.668, 3.71, 1.787], [5.835, 3.848, 7.926], [0.495, 5.908, 5.127], [10.204, 1.001, 1.057], [1.733, 1.892, 9.723], [7.241, 1.717, 2.557], [9.804, 5.619, 2.33], [6.013, 7.547, 10.507], [2.368, 9.817, 0.821], [2.392, 0.461, 3.757], [7.159, 9.443, 8.086], [7.036, 1.52, 6.03], [3.133, 7.703, 3.786], [6.502, 6.655, 2.817], [10.352, 2.661, 4.359], [3.556, 9.424, 6.666], [9.21, 6.799, 8.091], [4.386, 4.772, 0.474], [0.939, 8.22, 8.237], [0.199, 10.344, 5.907], [3.706, 4.307, 4.039], [10.333, 4.56, 10.175], [9.534, 3.263, 7.419], [4.217, 1.658, 1.146], [6.075, 6.915, 6.054]], "O": [[2.825, 7.476, 7.65], [6.136, 5.902, 0.853], [9.25, 1.96, 2.693], [10.865, 6.641, 9.459], [8.012, 5.163, 3.493], [5.014, 9.324, 10.828], [10.413, 6.994, 3.705], [7.263, 7.897, 4.459], [6.136, 3.418, 1.599], [7.493, 10.408, 6.198], [0.147, 4.028, 6.082], [7.225, 8.276, 1.51], [5.999, 0.707, 1.343], [1.688, 9.285, 4.456], [5.274, 2.202, 6.827], [8.751, 10.462, 0.89], [3.014, 3.138, 5.536], [1.688, 8.769, 10.116], [3.176, 0.417, 10.429], [5.474, 6.836, 8.551], [3.135, 3.128, 0.081], [2.526, 5.962, 4.771], [1.665, 9.962, 7.304], [10.808, 7.046, 6.741], [3.292, 6.261, 10.292], [10.04, 7.891, 1.193], [4.82, 7.875, 2.61], [8.129, 2.531, 10.75], [2.644, 1.929, 7.852], [6.337, 2.659, 4.288], [7.998, 8.212, 9.855], [0.71, 1.122, 4.776], [3.012, 2.368, 2.831], [6.866, 4.937, 6.402], [6.987, 10.619, 3.598], [0.43, 2.644, 0.473], [5.069, 9.881, 8.125], [7.646, 7.717, 7.143], [3.262, 5.099, 2.179], [0.521, 3.457, 8.749], [8.878, 4.823, 8.632], [3.663, 10.617, 2.267], [0.797, 10.7, 2.009], [8.538, 3.07, 5.438], [0.53, 5.299, 0.916], [4.522, 8.099, 5.453], [8.689, 5.015, 0.637], [0.258, 4.262, 3.351], [10.07, 1.144, 7.174], [5.631, 1.227, 9.663], [9.625, 9.718, 4.473], [7.593, 2.438, 7.965], [1.927, 8.035, 1.996], [0.045, 0.5, 9.887], [5.566, 5.34, 4.292], [8.173, 0.097, 9.104], [3.674, 0.296, 5.473], [5.998, 4.208, 9.916], [3.773, 4.763, 7.874], [9.966, 9.383, 7.857]]}}, "run_times": ["r²SCAN response to a field in our DFT code, 4 runs (98 to 103 atoms): 25 to 33 s each on one H100."]}